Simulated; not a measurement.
{"formula": "CaHfWO6", "space_group": "P-31c", "property": "phonon spectrum", "method": {"name": "harmonic phonons by finite displacements in r²SCAN", "program": "The DFT code for the forces and phonopy 4.13 for the interpolation, with our own scripts for the force constants and sums", "known_error": "In our tests of r²SCAN on insulators without moments, the highest optical frequency at Γ, without any longitudinal shift, was typically 1.3% from the measured one (91 crystals) and the entropy at 298 K 1.2% (62), with nine in ten within about 6 and 4%, but one soft polar mode was 30% too low."}, "notes": ["The force constants are from frozen waves at 4 distinct wavevectors, on a superlattice that is at least 10 Å across.", "The LO–TO splitting is from Born charges and ε∞ found by perturbation theory with r²SCAN.", "The sums over the modes are given whether or not the crystal survives to each temperature, and leave out anharmonicity and thermal expansion.", "An instability between the calculated wavevectors could be missed, as could a weak one to a uniform strain.", "The Debye temperature is that of a Debye spectrum with the same mean frequency, and can lie far from the usual one, which rests on the sound waves.", "The dispersion's lines are in the reciprocal axes of the conventional cell, and run from Γ up to the wave that doubles the primitive cell. A point with * is interpolated, which is least sure for the lowest branches, and can make a real mode imaginary. At ζ = 0 the longitudinal modes have their shift for that direction.", "The values leave out spin–orbit coupling.", "The remaining notes are on the crystal's structure and ground state.", "In a wide-gap oxide of Ti, V, Nb, Ta, Mo or W, the gap in r²SCAN is typically 0 to 15% below the measured edge of absorption, by our tests."], "values": {"has_imaginary_modes": false, "highest_frequency_cm-1": 798, "optical_frequencies_at_gamma_cm-1": [35, 45, 61, 61, 86, 163, 163, 175, 182, 182, 189, 189, 207, 207, 235, 235, 242, 242, 259, 261, 268, 288, 288, 294, 294, 302, 329, 425, 425, 445, 445, 467, 468, 490, 490, 493, 493, 535, 569, 569, 574, 574, 627, 627, 637, 637, 661, 664, 685, 790, 791], "frequencies_at_zone_boundary_cm-1": {"A": [41, 41, 41, 41, 42, 42, 61, 61, 177, 177, 177, 177, 194, 194, 194, 194, 237, 237, 237, 237, 238, 238, 269, 269, 290, 290, 290, 290, 319, 319, 436, 436, 436, 436, 471, 471, 491, 491, 491, 491, 572, 572, 572, 572, 632, 632, 632, 632, 663, 663, 687, 687, 790, 790], "M": [45, 54, 56, 72, 80, 92, 120, 149, 150, 156, 161, 166, 170, 180, 187, 200, 201, 203, 222, 239, 240, 244, 246, 268, 276, 288, 297, 304, 366, 381, 435, 438, 446, 455, 466, 483, 507, 514, 531, 537, 553, 561, 584, 588, 594, 608, 638, 643, 662, 674, 697, 703, 792, 793], "L": [54, 54, 65, 65, 82, 82, 133, 133, 162, 162, 168, 168, 170, 170, 182, 182, 202, 202, 233, 233, 243, 243, 261, 261, 279, 279, 300, 300, 374, 374, 441, 441, 447, 447, 476, 476, 510, 510, 530, 530, 562, 562, 580, 580, 608, 608, 638, 638, 668, 668, 699, 699, 792, 792]}, "dispersion_cm-1": {"(ζ, 0, 0)": {"ζ = 0": [0, 0, 0, 35, 45, 61, 61, 86, 163, 166, 175, 182, 182, 189, 192, 207, 207, 235, 242, 242, 256, 259, 261, 268, 288, 294, 294, 302, 329, 356, 425, 445, 445, 467, 468, 486, 490, 490, 493, 535, 562, 569, 574, 574, 616, 627, 637, 637, 661, 664, 685, 737, 790, 791], "ζ = 1/4*": [37, 45, 50, 63, 65, 80, 97, 107, 164, 164, 166, 168, 176, 179, 192, 194, 208, 220, 228, 239, 239, 256, 257, 273, 284, 289, 297, 308, 361, 368, 424, 440, 449, 457, 464, 484, 504, 513, 521, 531, 555, 562, 574, 579, 606, 612, 638, 641, 665, 668, 688, 725, 789, 796], "ζ = 1/2": [45, 54, 56, 72, 80, 92, 120, 149, 150, 156, 161, 166, 170, 180, 187, 200, 201, 203, 222, 239, 240, 244, 246, 268, 276, 288, 297, 304, 366, 381, 435, 438, 446, 455, 466, 483, 507, 514, 531, 537, 553, 561, 584, 588, 594, 608, 638, 643, 662, 674, 697, 703, 792, 793]}, "(ζ, ζ, 0)": {"ζ = 0": [0, 0, 0, 35, 45, 61, 61, 86, 163, 166, 175, 182, 182, 189, 192, 207, 207, 235, 242, 242, 256, 259, 261, 268, 288, 294, 294, 302, 329, 356, 425, 445, 445, 467, 468, 486, 490, 490, 493, 535, 562, 569, 574, 574, 616, 627, 637, 637, 661, 664, 685, 737, 790, 791], "ζ = 1/3*": [67, 67, 77, 79, 87, 87, 123, 123, 153, 153, 171, 174, 174, 186, 188, 195, 195, 196, 239, 239, 254, 254, 261, 264, 285, 285, 300, 300, 360, 374, 428, 434, 443, 443, 469, 488, 503, 503, 522, 522, 572, 580, 580, 586, 586, 595, 646, 646, 669, 670, 700, 700, 794, 794], "ζ = 1/2": [45, 54, 56, 72, 80, 92, 120, 149, 150, 156, 161, 166, 170, 180, 187, 200, 201, 203, 222, 239, 240, 244, 246, 268, 276, 288, 297, 304, 366, 381, 435, 438, 446, 455, 466, 483, 507, 514, 531, 537, 553, 561, 584, 588, 594, 608, 638, 643, 662, 674, 697, 703, 792, 793]}, "(0, 0, ζ)": {"ζ = 0": [0, 0, 0, 35, 48, 61, 61, 86, 163, 163, 182, 182, 189, 189, 207, 207, 222, 235, 235, 242, 242, 261, 268, 272, 288, 288, 294, 294, 302, 329, 425, 425, 445, 445, 467, 475, 490, 490, 493, 493, 569, 569, 574, 574, 627, 627, 637, 637, 661, 664, 685, 689, 790, 791], "ζ = 1/4*": [21, 21, 32, 37, 46, 55, 55, 79, 168, 168, 185, 185, 185, 185, 204, 204, 226, 235, 235, 240, 240, 253, 267, 271, 288, 288, 293, 293, 309, 326, 428, 428, 442, 442, 468, 474, 490, 490, 493, 493, 570, 570, 573, 573, 629, 629, 635, 635, 661, 664, 686, 688, 790, 791], "ζ = 1/2": [41, 41, 41, 41, 42, 42, 61, 61, 177, 177, 177, 177, 194, 194, 194, 194, 237, 237, 237, 237, 238, 238, 269, 269, 290, 290, 290, 290, 319, 319, 436, 436, 436, 436, 471, 471, 491, 491, 491, 491, 572, 572, 572, 572, 632, 632, 632, 632, 663, 663, 687, 687, 790, 790]}}, "density_of_states": {"bin_width_cm-1": 40, "percent_of_modes": [1, 9, 3, 5, 12, 7, 8, 7, 1, 3, 3, 6, 6, 4, 7, 5, 5, 4, 0, 4]}, "mean_frequency_cm-1": 365, "mean_frequency_by_element_cm-1": {"Ca": 193, "Hf": 149, "W": 185, "O": 459}, "debye_temperature_of_the_mean_frequency_K": 699, "widest_gap_cm-1": 51, "branch_groups": [{"branches": 30, "range_cm-1": [0, 381], "kinetic_energy_percent": {"O": 43, "Ca": 20, "Hf": 19, "W": 18}}, {"branches": 22, "range_cm-1": [423, 737], "kinetic_energy_percent": {"O": 96}}, {"branches": 2, "range_cm-1": [788, 798], "kinetic_energy_percent": {"O": 99}}], "zero_point_energy_meV_per_atom": 67.8, "vibrational_free_energy_meV_per_atom": {"50 K": 67, "100 K": 66, "200 K": 55, "298 K": 38, "600 K": -51, "1000 K": -223}, "vibrational_entropy_J_per_K_mol_atoms": {"50 K": 1.9, "100 K": 5.7, "200 K": 13.6, "298 K": 20.3, "600 K": 35.1, "1000 K": 47.2}, "isochoric_heat_capacity_J_per_K_mol_atoms": {"50 K": 3.4, "100 K": 8.0, "200 K": 14.8, "298 K": 18.8, "600 K": 23.0, "1000 K": 24.2}, "isochoric_specific_heat_at_298_K_J_per_g_K": 0.339, "mean_on_site_force_constant_N_per_m": {"Ca": 98, "Hf": 381, "W": 623, "O": 231}, "rms_displacement_along_one_axis_at_298_K_Å": {"Ca": 0.089, "Hf": 0.084, "W": 0.074, "O": 0.088}, "rms_displacement_along_one_axis_at_0_K_Å": {"Ca": 0.05, "Hf": 0.032, "W": 0.029, "O": 0.055}, "rms_displacement_by_axis_at_298_K_Å": {"Ca": {"c": 0.079, "perpendicular to c": 0.094}, "Hf": {"c": 0.107, "perpendicular to c": 0.07}, "W": {"c": 0.086, "perpendicular to c": 0.066}, "O": {"c": 0.09, "perpendicular to c": 0.087}}}, "structure": {"cell": {"a": 5.313, "c": 9.839}, "sites": [["Ca", "2b", 0, 0, 0], ["Hf", "2c", "1/3", "2/3", 0.25], ["W", "2d", "2/3", "1/3", 0.25], ["O", "12i", 0.0215, 0.3786, 0.6412]], "relaxed_in": "r²SCAN", "starting_structure": "a calculated one from the Alexandria database"}, "ground_state": {"method": "r²SCAN", "program": "dft", "energy_above_hull_meV_per_atom": 106, "magnetic_order": "none"}, "notes_on_the_results": {"notes": ["The optical frequencies at Γ are without the shift of the longitudinal modes, which takes none above the highest.", "The zone's boundary is listed only where a wave doubles the cell. The softest mode there has 38% of its kinetic energy on Hf, 38% on W and 19% on O, and moves the atoms mostly perpendicular to c."]}, "run_times": {"this_property": ["r²SCAN single point (18 atoms, 96 k-points): 17 s on 4 vCPUs (Intel Xeon).", "r²SCAN single point, 47 runs: from 8 s (18 atoms, 96 k-points) to 71 s (36 atoms, 48 k-points) on 16 vCPUs, summing to 19 min.", "r²SCAN DFPT permittivity and Born charges with their ground state (18 atoms, 48 k-points, further k-points of its own for the field's response): 16 s on 16 vCPUs (AMD EPYC).", "phonopy, phonon spectrum and thermal properties from given force constants (18 atoms): 16 s on 4 vCPUs (Intel Xeon).", "phonopy, phonon density of states from given force constants (18 atoms): 6 s on 4 vCPUs (Intel Xeon).", "phonopy, phonon dispersion from given force constants (18 atoms): 2 s on 4 vCPUs (Intel Xeon).", "Together these used 5.1 vCPU-hours."]}}